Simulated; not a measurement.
{"formula": "WCrB2", "space_group": "I4_1md", "property": "orbital make-up of the electronic states", "method": {"name": "r²SCAN, with Löwdin's projections of the states", "program": "our DFT code", "known_error": "In our tests on 61 crystals, our DFT code and VASP agreed within 0.05 eV on a centre and 1 point on a share nine times in ten, but another choice of orbitals often changes a share by 10 to 60% of itself, and typically moves a centre by 0.1 eV, or by 0.3 for an early metal's d and 0.7 for a metal's p."}, "notes": ["Our DFT code projects the states on free atoms' orbitals, made orthogonal by Löwdin's method, and our own script averages over energy, so counts and shares are approximate.", "A shell's centre is the mean energy of the middle 80% of its filled states, over all its element's atoms, and its marks are the means around their 10% and 90% points. Its count includes its share of the bonds, so a formally empty shell has one too.", "Energies are from the Fermi level, and states are counted down to −17 eV. A shell may have gaps between its marks, so its centre is a mean and needn't be a level. Weight in a distant band can pull a mark far out, and the centre too.", "Densities of states are of both spins, and are converged to about 5%, except beside narrow peaks and in dips. Those at the Fermi level are averaged over about 0.1 eV, so beside a steep edge they take in its tail.", "The rest of the states lies in shells that aren't named, such as most elements' outer s, or in no orbital, as between the atoms. Most metals' empty p shells aren't projected on, so their neighbours' counts and shares take in part of that weight.", "These states are calculated without spin–orbit coupling, which would split W 5d.", "The remaining notes are on the crystal's structure and ground state.", "r²SCAN puts the magnetic metals Cr, Fe and Co too low in energy beside many of their compounds, so one that has been made can seem unstable, most of all where that element is among its competing phases.", "r²SCAN can give a metal moments that are too large, or that the real one lacks, and can choose the wrong order."], "structure": {"cell": {"a": 3.045, "c": 16.294}, "sites": [["W", "4a", 0, 0, 0], ["Cr", "4a", 0, 0, 0.3944], ["B", "4a", 0, 0, 0.5441], ["B", "4a", 0, 0, 0.857]], "relaxed_in": "r²SCAN", "starting_structure": "a calculated one from the Open Quantum Materials Database"}, "values": {"filled_shells": {"W 5d": {"electrons_per_atom": 4.9, "centre_eV": -4.12, "lower_mark_eV": -8.4, "upper_mark_eV": -1.0}, "Cr 3d": {"electrons_per_atom": 5.1, "centre_eV": -2.78, "lower_mark_eV": -6.4, "upper_mark_eV": -0.5}, "B 2p": {"electrons_per_atom": 2.5, "centre_eV": -5.6, "lower_mark_eV": -10.0, "upper_mark_eV": -2.8}}, "states_at_the_fermi_level_per_eV_per_atom": 0.46, "mean_states_per_eV_per_atom_in_ranges_from_the_fermi_level": {"−1.5 to 0 eV": 0.39, "−0.3 to 0 eV": 0.39, "0 to 0.3 eV": 0.52, "0 to 1.5 eV": 0.56}, "shares_at_the_fermi_level_percent": {"Cr 3d": 61, "W 5d": 26, "B 2p": 10, "the rest": 3}, "states_at_the_fermi_level_per_eV_per_atom_of_its_element": {"W 5d": 0.47, "Cr 3d": 1.11, "B 2p": 0.096}}, "ground_state": {"method": "r²SCAN", "program": "our DFT code", "energy_above_hull_meV_per_atom": 4, "magnetic_order": "antiferromagnetic"}, "notes_on_the_results": {"notes": ["Within 1.5 eV of the Fermi level the density of states, per eV and atom and averaged over about 0.1 eV, is highest (0.83) at +1.15 eV. Within 1.5 eV of the Fermi level it is lowest (0.19) at −1.40 eV."]}, "run_times": {"this_property": ["Our DFT code, r²SCAN single point with density of states (16 atoms, 360 k-points, 1,920-point k-mesh for the density of states, spin-polarised): 98 s on 16 vCPUs (AMD EPYC)."]}}